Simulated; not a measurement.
{"formula": "Y3Fe6Co2Ni", "space_group": "R-3m", "property": "magnetic ground state among collinear orders", "method": {"name": "r²SCAN", "program": "dft", "known_error": "On metals of V to Ni other than oxides and halides in our tests, it told rightly whether a magnet has a net moment or is an antiferromagnet in 82 of 96, made strong magnets' net moments 14% too large on average, and gave moments to 13 of 22 that have no magnetic order. Its competing phases and elements may have used any of our builds. Put on one zero, their energies agreed within 0.13 meV per atom in nine of ten, but about one magnetic run in fifty ended in another state."}, "notes": ["The moments are spins alone, and a site's is that within a sphere whose radius is about 0.4 of its atom's shortest bond.", "A label such as Y1 counts that element's sites, in the structure's order.", "Moments that are too large can reverse the polarisation's sign, as they do in iron.", "r²SCAN puts the magnetic metals Cr, Fe and Co too low in energy beside many of their compounds, so one that has been made can seem unstable, most of all where that element is among its competing phases.", "In our tests r²SCAN made most magnetic metals' net moments too large, a few by over half. A weak moment can be several times too large, and even a large one may not be real."], "caution": "Some of these results are doubtful; see the notes after them.", "values": {"magnetic_order": "ferromagnetic", "kind_of_order_is_decided_in_this_method": true, "net_moment_μB_per_formula_unit": 17.6, "magnetisation_T": 1.1, "site_moments_μB": {"Y1": -0.33, "Y2": -0.41, "Fe": 2.79, "Co": 1.89, "Ni": 0.71}, "spin_polarisation_at_fermi_level_percent": -38, "list_of_orders": [{"order": "parallel spins", "energy_meV_per_magnetic_atom": 0}, {"order": "spins opposed in none of the Co–Fe pairs at 2.43 Å, none at 2.49 Å and all of the Fe–Fe pairs at 4.48 Å", "energy_meV_per_magnetic_atom": 56}, {"order": "spins opposed in none of the Co–Fe pairs at 2.43 Å, all at 2.49 Å and none of the Fe–Fe pairs at 4.48 Å (1.4 μB on Co)", "energy_meV_per_magnetic_atom": 105}, {"order": "spins opposed in all of the Co–Fe pairs at 2.43 Å, none at 2.49 Å and none of the Fe–Fe pairs at 4.48 Å (1.1 μB on Co)", "energy_meV_per_magnetic_atom": 130}]}, "structure": {"cell": {"a": 5.132, "c": 24.481}, "sites": [["Y", "3a", 0, 0, 0], ["Y", "6c", 0, 0, 0.1419], ["Fe", "18h", 0.1668, 0.8332, 0.253], ["Co", "6c", 0, 0, 0.3317], ["Ni", "3b", 0, 0, 0.5]], "relaxed_in": "r²SCAN", "starting_structure": "a calculated one from the Open Quantum Materials Database"}, "ground_state": {"method": "r²SCAN", "program": "dft", "energy_above_hull_meV_per_atom": 83}, "notes_on_the_results": {"notes": ["By their coarse meshes of k-points, the list's energies can be several meV off.", "The polarisation is averaged over about 0.1 eV, and is negative since it favours the minority spin.", "The opposed moments on Y are too small to count in the order's name, and over 0.5 μB they would make it ferrimagnetic.", "This is the lowest state found from 15 collinear starts. The list's distances and energies, per Fe or Co or Ni atom, are from rougher runs with fewer k-points, on the structure relaxed from parallel spins. With the two compared states relaxed and with the full k-points, the best other state lies 53 meV per Fe or Co or Ni atom higher. The list leaves out further states, from +129 up."]}}